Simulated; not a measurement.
{"formula": "Sr2LaIn", "space_group": "P4mm", "property": "Bader charges", "method": {"name": "r²SCAN, with Bader's analysis of the density", "program": "our DFT code", "known_error": "In our tests on over 100 crystals, our DFT code's and VASP's mean charges of an element differed by 0.01 e in the median, and by about 0.3 e at most, in perchlorates, where our DFT code's match a calculation with all the electrons."}, "notes": ["Sites are numbered by element in the order of the structure's list, and are given only where an element's atoms differ by 0.05 e or more.", "A Bader charge is not an oxidation state: in a salt it's usually smaller, and in an alloy it also counts how the atoms share the space.", "Our own script averages the atoms' charges, and gives any maximum of the density on a bond between two like atoms of a non-metal or metalloid to those atoms.", "Electrons between the atoms, as in an electride, count as an atom's unless the density has a maximum there.", "The remaining notes are on the crystal's structure and ground state.", "r²SCAN can give a metal moments that are too large, or that the real one lacks, and can choose the wrong order."], "structure": {"cell": {"a": 4.069, "c": 10.128}, "sites": [["Sr", "1a", 0, 0, 0], ["Sr", "1b", 0.5, 0.5, 0.3373], ["La", "1a", 0, 0, 0.6186], ["In", "1b", 0.5, 0.5, 0.7979]], "relaxed_in": "r²SCAN", "starting_structure": "a calculated one from the Alexandria database"}, "values": {"mean_charges_e": {"Sr": 0.81, "La": 0.15, "In": -1.77}, "charges_of_unlike_sites_e": {"Sr1": 1.06, "Sr2": 0.55}, "mean_basin_volumes_Å3": {"Sr": 35.4, "La": 46.6, "In": 50.2}}, "ground_state": {"method": "r²SCAN", "program": "our DFT code", "energy_above_hull_meV_per_atom": 109, "magnetic_order": "ferromagnetic"}, "run_times": {"this_property": ["Our DFT code, r²SCAN single point with Bader charges, 2 runs (4 atoms, 1,296 k-points, spin-polarised): 8.8 to 15 min each on 4 vCPUs (Intel Xeon)."]}}